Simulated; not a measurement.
{"material": "Al₀.₈₁₂₅Ga₀.₁₈₇₅N/In₀.₂₅Al₀.₇₅N on GaN(0001)", "family": "junctions of wurtzite nitrides and oxides", "design": {"substrate": "GaN", "face": "0001", "first": "Al0.8125Ga0.1875N", "second": "In0.25Al0.75N"}, "junction": "Al₀.₈₁₂₅Ga₀.₁₈₇₅N/In₀.₂₅Al₀.₇₅N on GaN(0001)", "substrate": "GaN", "face": "0001", "method": "VASP 6.6.1, with our DFT code for larger cells. Each layer is strained to the substrate's lattice and relaxed in r²SCAN+rVV10. Its band edges are HSE06's, plus the shift that spin–orbit coupling gives the valence edge in r²SCAN. A superlattice of the two, relaxed in r²SCAN, lines them up. An alloy's conduction edge is the centre of its lowest unfolded valley. For the second layer, our DFT code then relaxed the small cell and several random ones of 256 atoms in r²SCAN+rVV10, under the same strain, and calculated their levels in HSE06. The random cells' mean edges take the place of the small cell's. They are lined up with that cell by the mean potential at their atoms. The two programs' energies are matched at the small cell's highest filled and lowest empty levels, and our DFT code's unfolded weights are scaled to match VASP's in the small cell. The superlattice, the spin–orbit shift and the structures that are shown are the small cell's.", "check_against_measurements": {"summary": "Against ten measured wurtzite junctions, all with GaN or ZnO as one side, changes in the barrier for holes were worse than predicting none. That comes from ScAlN on GaN, which missed a second-hand value (Jin et al., 2020, as quoted by Lonergan et al., 2026) by 0.79 eV. Our DFT code gives the same barrier within 0.01, and the cause is unchecked. Scandium was left out of these rules after that was seen. The other nine missed by 0.07 on average, where their measured barriers average only 0.11 and none is over 0.25, so they miss the bar too. Of four barriers for electrons, two came out at about half the measured value, and one at over twice it. Larger barriers are unchecked, and the gaps weren't scored.", "properties": {"barrier for electrons": {"bar": "missed, with only four measured junctions against the six needed, which were 0.18 eV off on barriers that average 0.33", "least_change_taken_as_resolved": "0.35 eV"}, "barrier for holes": {"bar": "missed, with an error in a change of 0.25 eV, or 0.09 without one junction with scandium, where predicting no change has 0.17 and the bar is half of that", "least_change_taken_as_resolved": "0.35 eV"}}, "failed": {"barrier for holes, counting one junction with scandium, which was then left out of the family": "an error in a change of 0.25 eV, against a bar of 0.09 and 0.17 for predicting no change"}}, "limits": "The atoms are at rest and the interfaces abrupt. Each layer is taken as coherent and uniform, whether or not it could be grown so. This method's gaps are mostly too small, by up to about 0.3 eV in cubic III–V compounds, 0.5 in cubic II–VI ones and 0.9 in ZnO, so it can close a narrow gap that is really open. On this polar face the layers' polarisation gives them fields. The barriers are the steps at the interfaces, without those. In the second layer, the small cell lines indium up in a chain, which tends to lift and split its top valence levels. That is why the edges are from larger cells. The splitting and the structures that are shown, the superlattice's too, have the chain, and aren't the random alloy's. The random cells' standard errors are only from the scatter between them, and their edges aren't known to have converged with their size. In the second layer, the highest level of some random cells is a tail state with little of Γ's weight, and their band itself lies lower. The alloy of the first layer has only its small cell. An alloy's small cell can split its top valence bands without any strain, which lifts its valence edge. The small cell also mixes the valleys, so the conduction edge can lie 0.3 eV or more above the cell's lowest level, and is then uncertain by about 0.1. The line-up is the mean over two cuts of the alloy's cell, of which the first is shown. The check against measurements was made without the larger cells, so it doesn't test that step.", "definition": "A barrier is the step in energy that a carrier meets in passing from the first layer into the second, as the mean of the superlattice's two interfaces. For electrons it is the second layer's conduction edge less the first's, and for holes the first layer's valence edge less the second's.", "barriers_eV": {"HSE06": {"electrons": -0.976, "holes": -0.136}, "HSE06 with spin–orbit coupling": {"electrons": -0.976, "holes": -0.133}}, "alignment_as_calculated": "of type I, with both carriers in the second layer, though its smaller barrier is near enough to zero for the method's error to change the type", "fields_along_0001_in_the_superlattices_layers_MV_per_cm": [4.2, -3.5], "first_layer": {"material": "Al0.8125Ga0.1875N", "cell": "one special quasirandom structure of 32 atoms", "unstrained_a_by_Vegards_law_A": 3.117, "mean_strain_in_plane_percent": 2.09, "strain_along_growth_axis_percent": -1.05, "mean_tensile_stress_in_plane_GPa": 9.5, "mean_bond_lengths_A": {"Al–N": 1.911, "Ga–N": 1.961}, "band_gap_eV": {"HSE06": 4.669, "HSE06 with spin–orbit coupling": 4.669}, "HSE06_valleys_above_conduction_edge_eV": {"Γ": [0.0], "U": [1.28, 1.28, 1.28], "K": [1.68], "M": [1.86, 1.84, 1.84]}, "r2SCAN_splitting_of_top_two_valence_bands_by_strain_and_the_cells_low_symmetry_eV": 0.311, "structure_before_relaxing": {"cell_A": [[6.364, 0.0, 0.0], [-3.182, 5.511, 0.0], [0.0, 0.0, 9.897]], "symbols": ["Al", "N", "Al", "N", "Al", "N", "Al", "N", "Al", "N", "Al", "N", "Al", "N", "Ga", "N", "Ga", "N", "Al", "N", "Al", "N", "Al", "N", "Ga", "N", "Al", "N", "Al", "N", "Al", "N"], "positions_A": [[0.0, 1.837, 1.237], [0.0, 1.837, 3.093], [1.591, 0.919, 3.711], [1.591, 0.919, 0.619], [0.0, 1.837, 6.185], [0.0, 1.837, 8.041], [1.591, 0.919, 8.66], [1.591, 0.919, 5.567], [-1.591, 4.593, 1.237], [-1.591, 4.593, 3.093], [0.0, 3.674, 3.711], [0.0, 3.674, 0.619], [-1.591, 4.593, 6.185], [-1.591, 4.593, 8.041], [0.0, 3.674, 8.66], [0.0, 3.674, 5.567], [3.182, 1.837, 1.237], [3.182, 1.837, 3.093], [4.773, 0.919, 3.711], [4.773, 0.919, 0.619], [3.182, 1.837, 6.185], [3.182, 1.837, 8.041], [4.773, 0.919, 8.66], [4.773, 0.919, 5.567], [1.591, 4.593, 1.237], [1.591, 4.593, 3.093], [3.182, 3.674, 3.711], [3.182, 3.674, 0.619], [1.591, 4.593, 6.185], [1.591, 4.593, 8.041], [3.182, 3.674, 8.66], [3.182, 3.674, 5.567]]}, "structure_after_relaxing": {"cell_A": [[6.364, 0.0, 0.0], [-3.182, 5.511, 0.0], [0.0, 0.0, 9.915]], "symbols": ["Al", "N", "Al", "N", "Al", "N", "Al", "N", "Al", "N", "Al", "N", "Al", "N", "Ga", "N", "Ga", "N", "Al", "N", "Al", "N", "Al", "N", "Ga", "N", "Al", "N", "Al", "N", "Al", "N"], "positions_A": [[0.001, 1.831, 1.225], [-0.001, 1.833, 3.133], [1.588, 0.917, 3.703], [1.556, 0.898, 0.632], [0.002, 1.836, 6.159], [0.003, 1.798, 8.053], [1.588, 0.917, 8.637], [1.591, 0.918, 5.602], [-1.595, 4.597, 1.225], [-1.595, 4.594, 3.133], [-0.005, 3.671, 3.698], [-0.034, 3.655, 0.688], [-1.592, 4.595, 6.159], [-1.624, 4.615, 8.053], [-0.003, 3.673, 8.639], [-0.003, 3.672, 5.603], [3.183, 1.838, 1.214], [3.183, 1.838, 3.181], [4.776, 0.922, 3.715], [4.809, 0.94, 0.608], [3.18, 1.836, 6.167], [3.178, 1.835, 8.076], [4.775, 0.92, 8.623], [4.773, 0.922, 5.612], [1.598, 4.597, 1.225], [1.594, 4.595, 3.19], [3.187, 3.675, 3.715], [3.218, 3.695, 0.608], [1.591, 4.593, 6.155], [1.622, 4.611, 8.055], [3.184, 3.675, 8.623], [3.185, 3.672, 5.612]]}}, "second_layer": {"material": "In0.25Al0.75N", "cell": "one special quasirandom structure of 32 atoms, and 12 random cells of 256 for its edges", "unstrained_a_by_Vegards_law_A": 3.212, "mean_strain_in_plane_percent": -0.93, "strain_along_growth_axis_percent": 0.93, "mean_tensile_stress_in_plane_GPa": -3.3, "mean_bond_lengths_A": {"Al–N": 1.905, "In–N": 2.1}, "band_gap_eV": {"HSE06": 3.557, "HSE06 with spin–orbit coupling": 3.56}, "standard_errors_of_the_random_cells_mean_eV": {"valence_edge": 0.025, "conduction_edge": 0.009, "gap": 0.03}, "small_cells_HSE06_valleys_above_its_own_conduction_edge_eV": {"Γ": [0.0], "U": [1.8, 1.79, 1.79], "K": [2.21], "M": [2.65, 2.62, 2.6]}, "small_cells_r2SCAN_splitting_of_top_two_valence_bands_by_strain_and_its_low_symmetry_eV": 0.212, "small_cells_own_highest_level_above_the_valence_edge_eV": 0.071, "structure_before_relaxing": {"cell_A": [[6.364, 0.0, 0.0], [-3.182, 5.511, 0.0], [0.0, 0.0, 10.37]], "symbols": ["In", "N", "Al", "N", "Al", "N", "Al", "N", "Al", "N", "In", "N", "Al", "N", "Al", "N", "Al", "N", "Al", "N", "In", "N", "Al", "N", "Al", "N", "Al", "N", "In", "N", "Al", "N"], "positions_A": [[0.0, 1.837, 1.296], [0.0, 1.837, 3.241], [1.591, 0.919, 3.889], [1.591, 0.919, 0.648], [0.0, 1.837, 6.481], [0.0, 1.837, 8.426], [1.591, 0.919, 9.074], [1.591, 0.919, 5.833], [-1.591, 4.593, 1.296], [-1.591, 4.593, 3.241], [0.0, 3.674, 3.889], [0.0, 3.674, 0.648], [-1.591, 4.593, 6.481], [-1.591, 4.593, 8.426], [0.0, 3.674, 9.074], [0.0, 3.674, 5.833], [3.182, 1.837, 1.296], [3.182, 1.837, 3.241], [4.773, 0.919, 3.889], [4.773, 0.919, 0.648], [3.182, 1.837, 6.481], [3.182, 1.837, 8.426], [4.773, 0.919, 9.074], [4.773, 0.919, 5.833], [1.591, 4.593, 1.296], [1.591, 4.593, 3.241], [3.182, 3.674, 3.889], [3.182, 3.674, 0.648], [1.591, 4.593, 6.481], [1.591, 4.593, 8.426], [3.182, 3.674, 9.074], [3.182, 3.674, 5.833]]}, "structure_after_relaxing": {"cell_A": [[6.364, 0.0, 0.0], [-3.182, 5.511, 0.0], [0.0, 0.0, 10.408]], "symbols": ["In", "N", "Al", "N", "Al", "N", "Al", "N", "Al", "N", "In", "N", "Al", "N", "Al", "N", "Al", "N", "Al", "N", "In", "N", "Al", "N", "Al", "N", "Al", "N", "In", "N", "Al", "N"], "positions_A": [[0.014, 1.835, 1.274], [0.015, 1.711, 3.361], [1.579, 0.891, 3.894], [1.717, 0.845, 0.571], [-0.004, 1.798, 6.531], [-0.014, 1.81, 8.501], [1.592, 0.897, 9.108], [1.482, 0.834, 5.826], [-1.594, 4.614, 1.245], [-1.696, 4.683, 3.125], [-0.018, 3.708, 3.943], [-0.018, 3.819, 0.591], [-1.616, 4.593, 6.532], [-1.632, 4.587, 8.469], [-0.03, 3.68, 9.098], [-0.114, 3.601, 6.071], [3.171, 1.817, 1.283], [3.17, 1.826, 3.239], [4.784, 0.911, 3.844], [4.645, 0.863, 0.628], [3.193, 1.857, 6.5], [3.18, 1.849, 8.637], [4.755, 0.915, 9.172], [4.905, 0.982, 5.718], [1.582, 4.607, 1.238], [1.694, 4.664, 3.147], [3.198, 3.702, 3.767], [3.186, 3.665, 0.696], [1.656, 4.598, 6.568], [1.603, 4.586, 8.69], [3.189, 3.671, 9.203], [3.339, 3.761, 5.649]]}}, "superlattice_before_relaxing": {"cell_A": [[6.364, 0.0, 0.0], [-3.182, 5.511, 0.0], [0.0, 0.0, 30.484]], "symbols": ["Al", "N", "Al", "N", "Al", "N", "Al", "N", "Al", "N", "Al", "N", "Al", "N", "Ga", "N", "Ga", "N", "Al", "N", "Al", "N", "Al", "N", "Ga", "N", "Al", "N", "Al", "N", "Al", "N", "Al", "N", "Al", "N", "Al", "N", "Al", "N", "Ga", "N", "Al", "N", "Ga", "N", "Al", "N", "In", "N", "Al", "N", "Al", "N", "Al", "N", "Al", "N", "In", "N", "Al", "N", "Al", "N", "Al", "N", "Al", "N", "In", "N", "Al", "N", "Al", "N", "Al", "N", "In", "N", "Al", "N", "In", "N", "Al", "N", "Al", "N", "In", "N", "Al", "N", "Al", "N", "Al", "N", "Al", "N"], "positions_A": [[0.001, 1.831, 1.225], [-0.001, 1.833, 3.133], [1.588, 0.917, 3.703], [1.556, 0.898, 0.632], [0.002, 1.836, 6.159], [0.003, 1.798, 8.053], [1.588, 0.917, 8.637], [1.591, 0.918, 5.602], [-1.595, 4.597, 1.225], [-1.595, 4.594, 3.133], [-0.005, 3.671, 3.698], [-0.034, 3.655, 0.688], [-1.592, 4.595, 6.159], [-1.624, 4.615, 8.053], [-0.003, 3.673, 8.639], [-0.003, 3.672, 5.603], [3.183, 1.838, 1.214], [3.183, 1.838, 3.181], [4.776, 0.922, 3.715], [4.809, 0.94, 0.608], [3.18, 1.836, 6.167], [3.178, 1.835, 8.076], [4.775, 0.92, 8.623], [4.773, 0.922, 5.612], [1.598, 4.597, 1.225], [1.594, 4.595, 3.19], [3.187, 3.675, 3.715], [3.218, 3.695, 0.608], [1.591, 4.593, 6.155], [1.622, 4.611, 8.055], [3.184, 3.675, 8.623], [3.185, 3.672, 5.612], [0.001, 1.831, 11.139], [-0.001, 1.833, 13.048], [1.588, 0.917, 13.618], [1.556, 0.898, 10.546], [-1.595, 4.597, 11.139], [-1.595, 4.594, 13.048], [-0.005, 3.671, 13.612], [-0.034, 3.655, 10.603], [3.183, 1.838, 11.128], [3.183, 1.838, 13.095], [4.776, 0.922, 13.629], [4.809, 0.94, 10.523], [1.598, 4.597, 11.14], [1.594, 4.595, 13.105], [3.187, 3.675, 13.629], [3.218, 3.695, 10.523], [0.014, 1.835, 16.145], [0.015, 1.711, 18.233], [1.579, 0.891, 18.766], [1.717, 0.845, 15.443], [-0.004, 1.798, 21.403], [-0.014, 1.81, 23.373], [1.592, 0.897, 23.98], [1.482, 0.834, 20.698], [-1.594, 4.614, 16.117], [-1.696, 4.683, 17.997], [-0.018, 3.708, 18.815], [-0.018, 3.819, 15.463], [-1.616, 4.593, 21.404], [-1.632, 4.587, 23.341], [-0.03, 3.68, 23.97], [-0.114, 3.601, 20.943], [3.171, 1.817, 16.155], [3.17, 1.826, 18.111], [4.784, 0.911, 18.716], [4.645, 0.863, 15.5], [3.193, 1.857, 21.372], [3.18, 1.849, 23.509], [4.755, 0.915, 24.044], [4.905, 0.982, 20.59], [1.582, 4.607, 16.11], [1.694, 4.664, 18.019], [3.198, 3.702, 18.639], [3.186, 3.665, 15.568], [1.656, 4.598, 21.44], [1.603, 4.586, 23.562], [3.189, 3.671, 24.075], [3.339, 3.761, 20.521], [0.014, 1.835, 26.554], [0.015, 1.711, 28.641], [1.579, 0.891, 29.174], [1.717, 0.845, 25.851], [-1.594, 4.614, 26.525], [-1.696, 4.683, 28.405], [-0.018, 3.708, 29.223], [-0.018, 3.819, 25.871], [3.171, 1.817, 26.563], [3.17, 1.826, 28.519], [4.784, 0.911, 29.124], [4.645, 0.863, 25.908], [1.582, 4.607, 26.518], [1.694, 4.664, 28.427], [3.198, 3.702, 29.047], [3.186, 3.665, 25.976]]}, "superlattice_after_relaxing": {"cell_A": [[6.364, 0.0, 0.0], [-3.182, 5.511, 0.0], [0.0, 0.0, 30.484]], "symbols": ["Al", "N", "Al", "N", "Al", "N", "Al", "N", "Al", "N", "Al", "N", "Al", "N", "Ga", "N", "Ga", "N", "Al", "N", "Al", "N", "Al", "N", "Ga", "N", "Al", "N", "Al", "N", "Al", "N", "Al", "N", "Al", "N", "Al", "N", "Al", "N", "Ga", "N", "Al", "N", "Ga", "N", "Al", "N", "In", "N", "Al", "N", "Al", "N", "Al", "N", "Al", "N", "In", "N", "Al", "N", "Al", "N", "Al", "N", "Al", "N", "In", "N", "Al", "N", "Al", "N", "Al", "N", "In", "N", "Al", "N", "In", "N", "Al", "N", "Al", "N", "In", "N", "Al", "N", "Al", "N", "Al", "N", "Al", "N"], "positions_A": [[-0.01, 1.794, 1.21], [-0.011, 1.802, 3.116], [1.578, 0.905, 3.703], [1.559, 0.869, 0.585], [-0.004, 1.829, 6.157], [0.001, 1.795, 8.044], [1.585, 0.915, 8.642], [1.588, 0.912, 5.593], [-1.62, 4.584, 1.239], [-1.621, 4.584, 3.133], [-0.017, 3.653, 3.674], [-0.044, 3.643, 0.808], [-1.594, 4.587, 6.157], [-1.622, 4.613, 8.044], [-0.004, 3.668, 8.647], [-0.009, 3.662, 5.582], [3.174, 1.828, 1.184], [3.173, 1.829, 3.153], [4.767, 0.91, 3.715], [4.785, 0.911, 0.558], [3.174, 1.826, 6.176], [3.177, 1.83, 8.075], [4.776, 0.918, 8.628], [4.764, 0.915, 5.603], [1.61, 4.584, 1.238], [1.596, 4.583, 3.189], [3.177, 3.66, 3.729], [3.212, 3.686, 0.517], [1.582, 4.584, 6.155], [1.618, 4.609, 8.048], [3.183, 3.675, 8.618], [3.178, 3.66, 5.613], [0.004, 1.837, 11.16], [0.005, 1.846, 13.078], [1.62, 0.919, 13.607], [1.554, 0.903, 10.546], [-1.597, 4.598, 11.14], [-1.596, 4.599, 13.037], [0.003, 3.709, 13.62], [-0.031, 3.656, 10.604], [3.187, 1.85, 11.123], [3.191, 1.859, 13.071], [4.759, 0.924, 13.629], [4.816, 0.945, 10.522], [1.607, 4.599, 11.141], [1.61, 4.601, 13.093], [3.194, 3.682, 13.653], [3.222, 3.702, 10.505], [0.021, 1.844, 16.141], [0.025, 1.724, 18.24], [1.589, 0.903, 18.764], [1.739, 0.866, 15.476], [0.004, 1.806, 21.4], [-0.013, 1.813, 23.38], [1.59, 0.898, 23.981], [1.488, 0.84, 20.705], [-1.581, 4.63, 16.12], [-1.688, 4.695, 18.007], [-0.007, 3.721, 18.809], [0.01, 3.84, 15.51], [-1.608, 4.6, 21.405], [-1.631, 4.589, 23.349], [-0.031, 3.68, 23.969], [-0.109, 3.607, 20.948], [3.188, 1.834, 16.165], [3.185, 1.84, 18.127], [4.798, 0.926, 18.723], [4.651, 0.869, 15.503], [3.199, 1.863, 21.372], [3.178, 1.849, 23.516], [4.754, 0.917, 24.038], [4.913, 0.99, 20.601], [1.603, 4.624, 16.133], [1.712, 4.68, 18.042], [3.212, 3.713, 18.649], [3.193, 3.679, 15.57], [1.659, 4.604, 21.437], [1.601, 4.587, 23.568], [3.189, 3.672, 24.068], [3.347, 3.767, 20.536], [0.002, 1.827, 26.559], [-0.006, 1.697, 28.666], [1.587, 0.896, 29.152], [1.708, 0.842, 25.862], [-1.608, 4.609, 26.527], [-1.723, 4.674, 28.42], [-0.011, 3.716, 29.171], [-0.026, 3.814, 25.883], [3.168, 1.818, 26.547], [3.165, 1.827, 28.505], [4.755, 0.898, 29.131], [4.639, 0.862, 25.904], [1.582, 4.606, 26.501], [1.701, 4.666, 28.412], [3.173, 3.686, 29.065], [3.182, 3.663, 25.971]]}, "run_times": ["r²SCAN+rVV10 relaxation of the 32-atom cell in our DFT code (32 atoms): 13 s on 16 vCPUs (AMD EPYC).", "HSE06 levels of the 32-atom cell in our DFT code (32 atoms): 23 s on 16 vCPUs (AMD EPYC).", "r²SCAN+rVV10 relaxation of a random cell of 256 atoms in our DFT code, 12 runs (256 atoms): 140 to 280 s each on 32 vCPUs (AMD EPYC, Intel Xeon).", "HSE06 levels of a random cell of 256 atoms in our DFT code, 12 runs (256 atoms): 11 to 18 s each on one H200."]}